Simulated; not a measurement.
{"formula": "NiInZrSe3", "space_group": "Cmcm", "property": "relaxed structure and formation energy", "method": {"name": "r²SCAN", "program": "dft", "known_error": "On magnetic metals in our tests, it missed measured formation enthalpies by 0.08 eV per atom and volumes by 2% on average. Its competing phases and elements may have used any of our builds. Put on one zero, their energies agreed within 0.13 meV per atom in nine of ten, but about one magnetic run in fifty ended in another state."}, "notes": ["A learned potential took the relaxation's first steps, and DFT finished it. No distortion of lower symmetry was looked for, except any that an order of spins or orbitals brings, so the crystal may be unstable against one.", "The hull is built from a list of measured and predicted phases of these elements, in the same method. Most of those were relaxed by a learned potential and then loosely by DFT, which in a few left the potential's cell as it was.", "In our tests the cohesive energies of 22 transition metals missed by 0.4 eV per atom on average, and a compound carries its elements' errors in proportion.", "The states at the Fermi level are averaged over about 0.1 eV.", "A label such as Se1 counts that element's sites, in the structure's order.", "Our list of phases has no other structure of this formula, so none was compared.", "Without a U, r²SCAN can turn an insulating sulfide or selenide with moments into a metal, as r²SCAN did GaV₄S₈ in our tests, though most such metals had no gap in HSE06 either.", "r²SCAN can give a metal moments that are too large, or that the real one lacks, and can choose the wrong order."], "structure": {"cell": {"a": 3.71, "b": 14.626, "c": 10.034}, "sites": [["Ni", "4c", 0, 0.4675, 0.25], ["In", "4c", 0, 0.7551, 0.25], ["Zr", "4a", 0, 0, 0], ["Se", "4c", 0, 0.0698, 0.25], ["Se", "8f", 0, 0.3705, 0.0587]], "relaxed_in": "r²SCAN", "before_relaxation": {"source": "a calculated one from the Alexandria database", "space_group": "Cmcm", "cell": {"a": 3.713, "b": 14.681, "c": 10.015}, "sites": [["Ni", "4c", 0, 0.4713, 0.25], ["In", "4c", 0, 0.7561, 0.25], ["Zr", "4a", 0, 0, 0], ["Se", "4c", 0, 0.0726, 0.25], ["Se", "8f", 0, 0.3699, 0.0609]]}}, "values": {"formation_energy_eV_per_atom": -0.926, "energy_above_hull_meV_per_atom": 90, "cohesive_energy_eV_per_atom": 4.31, "band_gap_eV": 0.0, "states_at_fermi_level_per_eV_per_atom": 0.35, "unenhanced_sommerfeld_coefficient_mJ_per_K2_per_mol_of_atoms": 0.82, "density_g_per_cm3": 6.12, "volume_Å3_per_atom": 22.69, "magnetic_order": "antiferromagnetic", "kind_of_order_is_decided_in_this_method": true, "net_moment_μB_per_formula_unit": 0.0, "dimensions_of_bonding": 3, "is_polar": false, "nearest_neighbours_Å": {"Ni–Se": 2.38, "Zr–Se": 2.71, "In–Se": 3.16}, "neighbours": {"Ni": "4 Se (2 at 2.38 and 2 at 2.39 Å) and 4 Zr at 3.16 Å [NiSe₄ tetrahedron, angles 102 to 112°]", "In": "8 Se (4 at 3.16, 2 at 3.28 and 2 at 3.60 Å), 2 Ni at 3.62 Å and 2 In at 3.71 Å", "Zr": "6 Se (2 at 2.71 and 4 at 2.72 Å), 4 Ni at 3.16 Å and 2 Zr at 3.71 Å [ZrSe₆ octahedron, angles 86 to 94°]", "Se1": "2 Ni at 2.38 Å (102° apart), 2 Zr at 2.71 Å and 2 In at 3.28 Å", "Se2": "1 Ni at 2.39 Å, 2 Zr at 2.72 Å and 3 In (2 at 3.16 and 1 at 3.60 Å)"}, "shortest_distances_of_other_pairs_Å": {"Ni–Ni": 3.71}, "lowest_mixture_of_other_formulas": [{"formula": "ZrSe2", "space_group": "P-3m1", "share_of_atoms": 0.5, "formation_energy_eV_per_atom": -1.577, "structure_is_from": "the Materials Project"}, {"formula": "InSe", "space_group": "P6_3/mmc", "share_of_atoms": 0.333, "formation_energy_eV_per_atom": -0.682, "structure_is_from": "the Materials Project"}, {"formula": "Ni", "share_of_atoms": 0.167}], "energy_above_that_mixture_meV_per_atom": 90}, "notes_on_the_results": {"notes": ["Through its 4 Se, Ni shares edges with 3 In and 4 Zr, and corners with 2 Ni (Ni–Se–Ni 102°) and 4 In. Through its 8 Se, In shares faces with 2 In, edges with 3 Ni, 4 In and 6 Zr, and corners with 4 Ni and 4 Zr. Through its 6 Se, Zr shares edges with 4 Ni, 6 In and 2 Zr, and corners with 4 In and 2 Zr (Zr–Se–Zr 136°).", "The formation energy is relative to ferromagnetic fcc Ni, tetragonal In, ω-Zr (lower in r²SCAN than its usual form) and trigonal Se."]}, "run_times": {"relaxation_and_ground_state": ["The learned potential PET-OMat, first guess at the structure, which DFT may not use (12 atoms): 10 s on 4 vCPUs (AMD EPYC).", "r²SCAN single point, 5 runs (12 atoms): from 12 s (120 k-points, light settings) to 40 s (120 k-points, spin-polarised, light settings) on 4 vCPUs (AMD EPYC), summing to 2.0 min.", "r²SCAN single point, 12 runs (spin-polarised, light settings): from 14 s (12 atoms, 160 k-points) to 2.5 min (48 atoms, 48 k-points) on 16 vCPUs (AMD EPYC), summing to 9.2 min.", "r²SCAN relaxation, 7 runs (spin-polarised): from 49 s (12 atoms, 144 k-points, 9 steps) to 7.4 min (48 atoms, 144 k-points, 3 steps) on 16 vCPUs (AMD EPYC), summing to 19 min.", "r²SCAN single point (24 atoms, 72 k-points, spin-polarised, light settings): 85 s on 16 vCPUs (AMD EPYC).", "r²SCAN single point with band energies (24 atoms, 288 k-points, bands at 161 k-points, spin-polarised): 9.6 min on 16 vCPUs (Intel Xeon).", "Together these used 11 vCPU-hours."]}}